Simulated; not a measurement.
{"formula": "TaIr3", "space_group": "Pm-3m", "property": "surface energy and work function", "of": {"face": "(1 0 0)", "termination": "half a plane of Ir, with TaIr at 1.95 Å beneath it as cut"}, "method": {"name": "r²SCAN on a slab", "program": "dft", "known_error": "In our r²SCAN tests, work functions were 0.2 eV too low on average and up to 0.7 (37 faces of 16 crystals), and five elements' mean surface energies within 21% of measurement; compounds' are untested."}, "notes": ["The surface stress is rough: in our test on one face of a metal, it went from 0.8 to 1.9 N/m with the mesh and the thickness.", "The cut leaves half of one plane on each side, and a face that ends in a whole plane can have very different values.", "The cut breaks 39.5 Ir–Ir (2.76 Å) and 26.3 Ta–Ir (2.76 Å) bonds per nm², for the two new faces together.", "The slab is bare and stoichiometric. A learned potential (PET-OMat) chose its cut and starting positions, from which r²SCAN relaxed it. A reconstruction may have been missed, and no other thickness was tried.", "The values leave out spin–orbit coupling."], "structure": {"cell": {"a": 3.898}, "sites": [["Ta", "1a", 0, 0, 0], ["Ir", "3c", 0, 0.5, 0.5]], "relaxed_in": "r²SCAN", "starting_structure": "a measured one from the Crystallography Open Database", "slab": {"atoms": 32, "thickness_A": 15.6, "surface_cell": {"a": 5.51, "b": 5.51, "gamma": 90.0}}}, "values": {"surface_energy_J_per_m2": 3.59, "work_function_eV": 4.56, "tensile_surface_stress_averaged_over_directions_N_per_m": 2.5, "outer_atoms_move_out_from_slab_middle_A": {"Ir": -0.26}}, "ground_state": {"method": "r²SCAN", "program": "dft", "energy_above_hull_meV_per_atom": 0, "magnetic_order": "none"}, "notes_on_the_results": {"notes": ["Another cut of this face gives 3.57 J/m², as the mean of its two sides."]}, "run_times": {"this_property": ["The learned potential PET-OMat, first guess at the structure, which DFT may not use (4 atoms): 6 s on 4 vCPUs (AMD EPYC).", "The learned potential PET-OMat, screening and relaxations of candidate slabs, 3 runs (at most 112 atoms): from 17 s (1 face) to 72 s (8 faces) on 16 vCPUs (AMD EPYC), summing to 1.9 min.", "r²SCAN relaxation in a fixed cell, 5 runs (cell with vacuum): from 44 s (16 atoms, 100 k-points, 3 steps) to 6.0 min (48 atoms, 35 k-points, 3 steps) on 16 vCPUs (AMD EPYC), summing to 11 min.", "r²SCAN single point, 4 runs (cell with vacuum): from 23 s (28 atoms, 100 k-points) to 2.1 min (48 atoms, 70 k-points) on 16 vCPUs (AMD EPYC), summing to 4.7 min.", "r²SCAN single point, 6 runs: from 8 s (4 atoms, 3,332 k-points) to 1.8 min (8 atoms, 1,680 k-points) on 4 vCPUs (AMD EPYC), summing to 4.2 min.", "Together these used 5.1 vCPU-hours.", "These runs were for 5 cuts of its faces together."]}}